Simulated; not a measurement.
{"formula": "PtCuAu", "space_group": "I4mm", "property": "band gap", "method": {"name": "HSE06, without phonons or spin–orbit coupling", "program": "dft", "known_error": "In our tests HSE06 closed several narrow gaps, of up to 0.3 eV, and an optical one of 0.75 eV. A zero can also be false where the real crystal has a lower symmetry."}, "values": {"band_gap_eV": 0.0, "band_gap_with_spin_orbit_eV": null}, "structure": {"cell": {"a": 2.823, "c": 11.092}, "sites": [["Pt", "2a", 0, 0, 0], ["Cu", "2a", 0, 0, 0.3489], ["Au", "2a", 0, 0, 0.6872]], "relaxed_in": "r²SCAN", "starting_structure": "a calculated one from the Alexandria database"}, "ground_state": {"method": "r²SCAN", "program": "dft", "energy_above_hull_meV_per_atom": 42, "band_gap_eV": 0.0, "band_gap_with_spin_orbit_eV": 0.0, "magnetic_order": "none"}, "notes_on_the_results": {"notes": ["HSE06 with spin–orbit coupling wasn't run, since so plain a metal would have no gap with it either."]}, "run_times": {"this_property": ["HSE06 single point with band energies (3 atoms, 512 k-points, bands at 8 k-points): 16 s on 16 vCPUs (AMD EPYC)."]}}